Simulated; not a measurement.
{"formula": "Al2TeS2", "space_group": "I4_1md", "property": "surface energy and band edges", "of": {"face": "(1 0 0)", "terminations": ["half a plane of Al2Te2S2, with Al at 1.54 Å beneath it as cut", "half a plane of Al2Te2S2, with Al at 1.54 Å beneath it as cut"]}, "method": {"name": "r²SCAN+rVV10 on a slab", "program": "dft"}, "notes": ["The cut leaves half of one plane on each side, and a face that ends in a whole plane can have very different values.", "The cut breaks 5.6 Al–S (2.31 Å) and 2.8 Al–Te (2.56 Å) bonds per nm², for the two new faces together.", "The slab's two sides end in the same planes, but their atoms may lie differently, so its energy and stress are their means, and any pair of numbers has one for each.", "The slab is bare and stoichiometric. A learned potential (PET-OMat) chose its cut.", "The values leave out spin–orbit coupling.", "The remaining notes are on the crystal's structure and ground state.", "The gap in r²SCAN+rVV10 is typically 20 to 30% too narrow, by our tests."], "caution": "Some of these results are doubtful; see the notes after them.", "values": {"mean_surface_energy_J_per_m2": null, "ionisation_energy_eV": null, "electron_affinity_eV": null}, "structure": {"cell": {"a": 7.061, "c": 10.098}, "sites": [["Al", "8b", 0, 0.2178, 0], ["Te", "4a", 0, 0, 0.5903], ["S", "8b", 0, 0.2592, 0.2234]], "relaxed_in": "r²SCAN+rVV10", "starting_structure": "a calculated one, made by putting other elements into a structure from the Materials Project or the Crystallography Open Database and relaxing it with the learned potential PET-OMat", "slab": {"atoms": 50, "thickness_A": 17.7, "surface_cell": {"a": 7.06, "b": 10.1, "gamma": 90.0}}}, "ground_state": {"method": "r²SCAN+rVV10", "program": "dft", "energy_above_hull_meV_per_atom": 0, "magnetic_order": "none"}, "notes_on_the_results": {"notes": ["As cut, the slab has an electric field inside, from a polar cut or from charge that passes between its sides, and it wasn't relaxed. Another termination of this face needn't have one. Such a field tilts a slab's levels, and makes its energy depend on its thickness. So its figures are unreliable, and none is given as a value."], "on_the_method": {"known_error": "None applies, since it gives no value."}}, "run_times": {"this_property": ["The learned potential PET-OMat, first guess at the structure, which DFT may not use (10 atoms): 9 s on 4 vCPUs (AMD EPYC).", "The learned potential PET-OMat, screening and relaxations of candidate slabs, 4 runs (at most 128 atoms): from 98 s (1 face) to 11 min (12 faces) on 16 vCPUs (AMD EPYC), summing to 17 min.", "r²SCAN+rVV10 relaxation in a fixed cell, 4 runs (cell with vacuum): from 21 s (30 atoms, 9 k-points, 6 steps) to 37 s (50 atoms, 9 k-points, 6 steps) on 16 vCPUs (AMD EPYC), summing to 2.0 min.", "r²SCAN+rVV10 single point, 14 runs: from 14 s (30 atoms, 9 k-points, cell with vacuum) to 4.2 min (80 atoms, 40 k-points, cell with vacuum) on 16 vCPUs (AMD EPYC), summing to 12 min.", "r²SCAN+rVV10 single point, 7 runs: from 10 s (10 atoms, 45 k-points) to 32 s (30 atoms, 4 k-points, cell with vacuum) on 4 vCPUs (AMD EPYC), summing to 2.1 min.", "r²SCAN+rVV10 single point with band energies, 2 runs (50 atoms, cell with vacuum): 49 s (9 k-points, bands at 20 k-points) and 50 s (6 k-points, bands at 14 k-points) on 16 vCPUs (AMD EPYC).", "r²SCAN+rVV10 single point with band energies (10 atoms, 3×3×3 k-mesh, bands at 1 k-point): 7 s on 4 vCPUs (AMD EPYC).", "HSE06 single point with band energies (10 atoms, 3×3×3 k-mesh, bands at 3 k-points): 12 s on 16 vCPUs (AMD EPYC).", "HSE06 single point, 2 runs (30 atoms, 4 k-points, cell with vacuum): 32 to 39 s each on 16 vCPUs (AMD EPYC).", "Together these used 9.4 vCPU-hours.", "These runs were for 6 cuts of its faces together."]}}